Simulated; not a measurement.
{"formula": "HgZnS2", "space_group": "P-4m2", "property": "quasiparticle band gap", "method": {"name": "G₀W₀ from r²SCAN, without phonons or spin–orbit coupling, but for the values that name the coupling", "program": "dft", "known_error": "In our tests on 16 semiconductors with heavy atoms, none an oxide, G₀W₀ from r²SCAN missed the measured band gap by 0.2 eV on average without spin–orbit coupling, and by 0.13 with it."}, "notes": ["For the gap with spin–orbit coupling, each band edge is moved as the coupling moves it in r²SCAN.", "The DFT code gives the quasiparticle levels, and our own scripts extrapolate them in plane waves and k-points and interpolate them onto a denser mesh of k-points."], "caution": "The crystal's structure or ground state is in some doubt; see the notes after the results.", "structure": {"cell": {"a": 3.963, "c": 5.744}, "sites": [["Hg", "1a", 0, 0, 0], ["Zn", "1c", 0.5, 0.5, 0.5], ["S", "2g", 0, 0.5, 0.28]], "relaxed_in": "r²SCAN", "starting_structure": "a calculated one from the Open Quantum Materials Database"}, "values": {"band_gap_eV": 1.63, "gap_type": "direct", "valence_top_at": "Γ", "conduction_bottom_at": "Γ", "least_direct_gap_eV": 1.63, "numerical_error_eV": 0.06, "quasiparticle_weight_at_valence_top": 0.76, "quasiparticle_weight_at_conduction_bottom": 0.79, "gap_between_the_same_states_in_r²SCAN_eV": 0.91, "gap_between_the_same_states_with_bare_exchange_eV": 7.0, "band_gap_with_spin_orbit_eV": 1.61, "least_direct_gap_with_spin_orbit_eV": 1.61}, "ground_state": {"method": "r²SCAN", "program": "dft", "energy_above_hull_meV_per_atom": 34, "band_gap_eV": 0.91, "band_gap_with_spin_orbit_eV": 0.89, "magnetic_order": "none"}, "notes_on_the_results": {"notes": ["On 245 k-points, with the screening and the empty bands cut off at 100 eV, G₀W₀'s gap is an unconverged 1.48 eV. Extrapolating the mesh, from 108 and 245 points, changes that by +0.03 eV. Extrapolating the basis, by runs with harder PAW files and cutoffs of up to 400 eV on a coarser mesh, and by a remainder that is fitted to higher cutoffs in small cells, changes it by +0.12 eV. The numerical error is about ±0.06 eV, mostly from the basis.", "Spin–orbit coupling changes r²SCAN's gap by under 0.02 eV.", "The remaining notes are on the crystal's structure and ground state.", "Learned potentials relaxed some other structures of this formula and put them higher, and DFT didn't calculate them, so one may still be lower."]}, "run_times": {"this_property": ["G₀W₀@r²SCAN quasiparticle energies with their ground state, 6 runs (4 atoms): from 6 s (4 k-points, 227 bands, 100 eV screening cutoff) to 30 s (4 k-points, 1,665 bands, 400 eV screening cutoff) on 4 vCPUs (AMD EPYC), summing to 91 s.", "G₀W₀@r²SCAN quasiparticle energies with their ground state (4 atoms, 245 k-points, 227 bands, 100 eV screening cutoff): 18 s on 16 vCPUs (AMD EPYC).", "r²SCAN single point with band energies, 2 runs (4 atoms, 256 k-points): 6 s (bands at 26 k-points) and 6 s (bands at 27 k-points) on 4 vCPUs (AMD EPYC).", "r²SCAN+SOC single point with band energies (4 atoms, 150 k-points, with a search for the band edges over many further k-points): 6 s on 16 vCPUs (AMD EPYC).", "Together these used 13 vCPU-minutes."]}}